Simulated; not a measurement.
{"formula": "Y3Zn4Si2", "space_group": "C2/m", "property": "optical response and colour of a metal", "method": {"name": "r²SCAN", "program": "dft", "known_error": "In our tests on 21 metals, its reflectance near 633 nm missed the measured one by 4 percentage points in the median, but by 19 to 28 in copper, TiN and AuAl₂, and in an earlier test by 38 in VN."}, "notes": ["The spectrum is that of independent particles, without local fields or spin–orbit coupling. The free electrons' damping isn't calculated, but taken as 0.1 eV. The transitions between bands are smeared by 0.1 eV, and their lifetimes, which would smooth peaks and dips, are left out.", "A reflectance is a flat surface's at normal incidence, and the colour is that of its mirror reflection in daylight. They and ε are means over polarisations. The film is free-standing and has that mean ε, and the sunlight is AM1.5G. The sphere is far smaller than the wavelength, and a value for a range is a mean over photon energy.", "The lowest plasmon is taken as the first energy at which ε₁ rises through zero with an ε₂ under 2, or under 5 if that zero is sharp. The strongest peak of energy loss can lie far higher. Over 8 eV ε₁ often grazes zero, so the plasmon can be many eV wide, and another zero could have counted. Its energy hasn't been tested against measurement."], "structure": {"cell": {"a": 10.633, "b": 4.179, "c": 8.294, "beta": 107.03}, "sites": [["Y", "2a", 0, 0, 0], ["Y", "4i", 0.3261, 0, 0.3457], ["Zn", "4i", 0.0275, 0, 0.3644], ["Zn", "4i", 0.2587, 0, 0.9251], ["Si", "4i", 0.3898, 0, 0.7244]], "relaxed_in": "r²SCAN", "starting_structure": "a calculated one from the Alexandria database"}, "values": {"unscreened_plasma_energy_of_free_electrons_eV": 3.14, "least_unscreened_plasma_energy_over_polarisations_eV": 2.19, "polarisation_of_plasmon_and_onset": "in the direction in which the crystal conducts best", "lowest_plasmon_eV": 14.38, "interband_onset_eV": null, "reflectance_percent": {"450 nm": 44, "550 nm": 43, "633 nm": 51, "650 nm": 53}, "permittivity_at_633_nm": {"ε1": -1.2, "ε2": 15}, "interband_ε2": {"0.5 eV": 41, "0.75 eV": 23, "1 eV": 22, "1.25 eV": 26, "1.5 eV": 22, "2 eV": 14, "3 eV": 12, "5 eV": 9.6}, "plasmonic_quality_−ε1/ε2_at_633_nm": 0.08, "colour_CIELAB": {"L*": 73, "a*": 3, "b*": 1, "C*": 3}, "sunlight_absorbed_by_an_opaque_piece_percent": 48, "daylight_through_a_10_nm_film_percent": 32, "width_of_hyperbolic_range_eV": 0.0, "absorption_of_a_small_sphere_in_water_um2_per_um3": {"400 to 700 nm": 16, "700 to 1350 nm": 5.7}, "mean_interband_ε2_from_800_to_2500_nm": 25}, "ground_state": {"method": "r²SCAN", "program": "dft", "energy_above_hull_meV_per_atom": 12, "magnetic_order": "none"}, "notes_on_the_results": {"notes": ["The free electrons' plasma energy is 3.14 eV (3.5 along b, 3.5 at 10° from a and 2.2 nearly perpendicular to the ab plane). The plasmon is given for light polarised in the direction in which the crystal conducts best. That polarisation's ε₁ first rises through zero at 1.40 eV, but with an ε₂ of 16 that is too damped to count as a plasmon. The lowest zero that is sharp, or has little loss, is the plasmon at 14.38 eV.", "For light polarised in the direction in which the crystal conducts best, the ε₂ of the transitions between bands is already over 1 at 0.3 eV, the lowest energy that is looked at, so no onset is given. A clear window, in which it stays under 1 just above the plasmon, is looked for only where the plasmon lies under 5 eV.", "At 633 nm, by axis, ε is −5.5 + 16i at 47° from a, −0.75 + 14i along b and 2.7 + 16i at 29° from c. Depending on the polarisation, the reflectance runs from 48 to 56%, a contrast of 8 points.", "The absorption of a small sphere of it in water has no strong, clear peak between 0.5 and 5 eV, but rises to 57 μm² per μm³ by 5 eV. The sphere's plasmon needs ε₁ near −3.5 and a small ε₂.", "From 0.35 eV to 2.17 eV, ε₁ is negative for one polarisation and positive for another, and that is the widest of several such stretches. But to count as hyperbolic it has to be larger in size than ε₂ in both, and no such range is 0.05 eV wide. Within that stretch it comes nearest at 0.70 eV, where ε is −26 + 33i along b and 16 + 21i at 43° from c."]}, "run_times": {"this_property": ["r²SCAN single point with independent-particle optics (9 atoms, 384 k-points, 67 empty bands, k·p interpolation between the k-points): 10 min on 16 vCPUs (AMD EPYC)."]}}